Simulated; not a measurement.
{"formula": "Ti2O3", "space_group": "P-1", "property": "Bader charges", "method": {"name": "r²SCAN+U (U = 1.4 eV on Ti), with Bader's analysis of the density", "program": "our DFT code", "known_error": "In our tests on over 100 crystals, our DFT code's and VASP's mean charges of an element differed by 0.01 e in the median, and by about 0.3 e at most, in perchlorates, where our DFT code's match a calculation with all the electrons."}, "notes": ["A Bader charge is not an oxidation state: in a salt it's usually smaller, and in an alloy it also counts how the atoms share the space.", "Our own script averages the atoms' charges, and gives any maximum of the density on a bond between two like atoms of a non-metal or metalloid to those atoms.", "The remaining notes are on the crystal's structure and ground state.", "A real form can lie above another if it is made at high pressure or temperature. DFT can also misrank two forms, as r²SCAN puts rutile above anatase, and hcp Co above bcc.", "A non-collinear magnetic order, of which none was calculated, may be lower.", "r²SCAN+U can choose the wrong magnetic order, or give one to a crystal that really has none.", "A U can give moments to a compound with one d electron that really has none, as it does the metal SrVO₃, and VO₂, whose ions really pair.", "With a U, an order of the d orbitals can distort a crystal far more than it really does."], "values": {"mean_charges_e": {"Ti": 2.05, "O": -1.36}, "mean_basin_volumes_Å3": {"Ti": 8.3, "O": 12.6}}, "structure": {"cell": {"a": 5.15, "b": 5.218, "c": 5.5, "alpha": 118.08, "beta": 90.31, "gamma": 119.2}, "sites": [["Ti", "2i", 0.1432, 0.2901, 0.4471], ["Ti", "2i", 0.3527, 0.7088, 0.056], ["O", "2i", 0.0566, 0.7962, 0.2407], ["O", "2i", 0.2419, 0.8115, 0.7491], ["O", "2i", 0.4601, 0.5027, 0.2542]], "relaxed_in": "r²SCAN+U (U = 1.4 eV on Ti)", "starting_structure": "a measured one from the Crystallography Open Database"}, "ground_state": {"method": "r²SCAN+U", "program": "our DFT code", "energy_above_hull_meV_per_atom": 11, "magnetic_order": "antiferromagnetic"}, "notes_on_the_results": {"notes": ["The remaining notes are on the crystal's structure and ground state.", "The crystal's structure is within 0.1 Å of space group C2/c.", "The crystal's relaxation began in space group R-3c with 10 atoms in the primitive cell, and didn't keep that symmetry.", "The crystal lies 11 meV per atom above another structure of this formula, one from OQMD in space group Immm."]}, "run_times": {"this_property": ["Our DFT code, r²SCAN+U single point with Bader charges (20 atoms, 256 k-points, spin-polarised): 65 s on 16 vCPUs (AMD EPYC)."]}}